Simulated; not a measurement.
{"formula": "Ga2Te5", "space_group": "Cc", "property": "spontaneous polarisation and its reversal", "method": {"name": "r²SCAN+rVV10, with a search for a non-polar structure from which the Berry phase could be followed, at 0 K", "program": "The DFT code, with our own scripts for that search", "known_error": "The error of these figures isn't known, since our tests against measurement counted no such run."}, "notes": ["Of six far references that were found, DFT was given only the two that a learned potential, PET-OMat, chose after relaxing each itself. No value here is the potential's.", "References were sought only in the crystal's primitive cell. An antipolar order that needs a larger cell wasn't tried, and could lie far lower, even below the crystal.", "The search can miss a real ferroelectric, as in our tests it did NaNO₂, which reverses by turning its groups.", "The values leave out spin–orbit coupling.", "The remaining notes are on the crystal's structure and ground state.", "Without spin–orbit coupling, a narrow gap in r²SCAN+rVV10 of a compound of Sb, Te, Hg or Tl can be too wide as well as too narrow."], "caution": "Some of these results are doubtful; see the notes after them.", "structure": {"cell": {"a": 4.163, "b": 16.073, "c": 13.542, "beta": 90.15}, "sites": [["Ga", "4a", 0, 0.0042, 0], ["Ga", "4a", 0.0011, 0.3869, 0.6572], ["Te", "4a", 0.0011, 0.3083, 0.0809], ["Te", "4a", 0.001, 0.2391, 0.731], ["Te", "4a", 0.0014, 0.0139, 0.1981], ["Te", "4a", 0.4987, 0.3558, 0.9294], ["Te", "4a", 0.4996, 0.1031, 0.9584]], "relaxed_in": "r²SCAN+rVV10", "starting_structure": "a calculated one from the Open Quantum Materials Database"}, "values": {"spontaneous_polarisation_μC_per_cm2": null, "switching_barrier_upper_bound_meV_per_atom": null, "polar_well_depth_upper_bound_meV_per_atom": null, "ideal_switching_field_upper_bound_MV_per_cm": null}, "ground_state": {"method": "r²SCAN+rVV10", "program": "dft", "energy_above_hull_meV_per_atom": 8, "magnetic_order": "none"}, "notes_on_the_results": {"notes": ["This run failed a check, so its figures are only in these notes, as calculated, and aren't given as values. The non-polar structure that was found is so distant that, without a firm path to it, it says little of the polar well.", "No polarisation or barrier is given. The reference is a non-polar structure halfway to the reversed crystal, but it has no gap, or one under 0.15 eV, in r²SCAN+rVV10 (whose gaps are usually too narrow). Each atom is taken straight to a nearby place of its kind in the reversed copy, so routes on which a group turns far, and most on which layers slide, aren't tried.", "Relaxed with its symmetry held, the reference has space group C2/c, and came out 229 meV per atom above the crystal.", "With its own axes and origin, it has a = 4.141 Å, b = 17.226 Å, c = 12.417 Å and beta = 90.53°, with Ga at 4e (0, 0.0479, 0.25), Ga at 4e (0, 0.3776, 0.25), Te at 4e (0, 0.645, 0.25), Te at 8f (0.0075, 0.2301, 0.0739) and Te at 8f (0.0627, 0.0535, 0.5977).", "Another reference, in space group C2/c, lies 270 meV per atom above the crystal. It gives no polarisation, since it has no gap, or one under 0.15 eV, in r²SCAN+rVV10 (whose gaps are usually too narrow).", "The search found only far references, which take a large shear, or a shift of over 1.2 Å for some atom or 0.56 Å as a root mean square. A real crystal may well not switch by so long a route.", "The remaining notes are on the crystal's structure and ground state.", "The crystal's structure is within 0.1 Å of space group Cmc2_1.", "The crystal lies 8 meV per atom above another structure of this formula, one from the Materials Project in space group I4/m."]}, "run_times": {"this_property": ["The learned potential PET-OMat, screening of polarisation-switching paths (14 atoms, 6 paths): 23 s on 4 vCPUs (Intel Xeon).", "r²SCAN+rVV10 relaxation, 5 runs (14 atoms): from 22 s (24 k-points, 16 steps) to 74 s (108 k-points, 14 steps) on 16 vCPUs, summing to 3.8 min.", "r²SCAN+rVV10 single point (14 atoms, 240 k-points): 21 s on 16 vCPUs (AMD EPYC).", "Together these used 68 vCPU-minutes."]}}